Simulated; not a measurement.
{"formula": "Ho2O2(SO4)", "space_group": "C2/c", "property": "lattice thermal conductivity", "of": {"temperature_K": 600}, "method": {"name": "the phonons' Boltzmann equation with three-phonon, four-phonon and isotope scattering, and wave-like tunnelling between branches, on forces from r²SCAN", "program": "Our DFT code, phono3py 4.13 and FourPhonon 1.3, with our own scripts for the force constants", "known_error": "In our test of r²SCAN near 300 K on 44 crystals that are bonded in three dimensions, it lay typically 13% above single crystals' measured values and 50% above polycrystals', and one in ten was off by a factor of 2."}, "notes": ["The crystal is taken as perfectly ordered, and any mixing of its elements on one kind of site, as in a solid solution, would usually lower the conductivity, and greatly if their masses differ widely.", "The conductivity is a mean over directions, for the perfect lattice as it is at 0 K, whether or not that survives to this temperature.", "The force constants were fitted to the forces in 78 randomly displaced supercells, with Born charges found by perturbation theory in our DFT code with r²SCAN.", "The strongest bonds set the cubic forces' share, which says little of a loosely held atom.", "The carriers' medians are weighted by the heat that each mode carries, and that of the free path needn't be the product of the other two. These medians follow whichever modes still carry the heat, so more scattering can raise them.", "The carriers' speed along a direction is only its part that way, and the figures that name no direction are of the mean.", "Branches are counted from the lowest at each wavevector.", "The phonons' mesh has 462 wavevectors, and a listed mode's share of the heat is that of all its equivalent wavevectors together. The modes nearest Γ also stand for the longer waves that the mesh misses, so their shares, and those of the lowest frequencies, depend on the mesh. The four-phonon rates are sampled at random, so the lifetime and share of a mode that is scattered mostly that way can be far off.", "Tunnelling between branches is in the conductivity, and is left out of the shares of the heat and of the medians.", "The 4f levels of Ho, which scatter phonons and hold heat in a real crystal, are left out.", "Wavevectors q are in the reciprocal axes of the conventional cell.", "Our tests of these vibrations against measurement had no crystal with a partly filled 4f shell in the core.", "The remaining notes are on the crystal's structure and ground state.", "Ho is calculated as trivalent, with its 4f electrons held in the core, so their moment and levels are left out. Its PAW file is pslibrary's, regenerated with an added f projector that was set by agreement with VASP.", "The gap in r²SCAN is usually too narrow, but the 4f levels that are left out, above all Pr's and Tb's, can really lie inside a wide gap, and make the real one narrower still."], "values": {"conductivity_W_per_m_K": 2.3, "conductivity_by_axis_W_per_m_K": {"a": 1.4, "b": 2.9, "c": 2.6}, "principal_conductivities_W_per_m_K": [1.3, 2.6, 2.9], "isotopically_pure_conductivity_W_per_m_K": 2.3, "conductivity_in_100_nm_grains_W_per_m_K": 2.0, "conductivity_by_axis_within_one_100_nm_grain_W_per_m_K": {"a": 1.3, "b": 2.6, "c": 2.3}, "frequency_below_which_heat_is_carried_in_100_nm_grains_cm-1": {"50%": 89, "90%": 525}, "percent_of_heat_by_the_lowest_three_branches_in_100_nm_grains": 49, "lattice_thermal_diffusivity_mm2_per_s": 0.71, "isochoric_heat_capacity_MJ_per_m3_K": 3.18, "heat_carriers": {"median_free_path_nm": 3.8, "median_speed_km_per_s": 2.2, "median_lifetime_ps": 2.1, "percent_of_heat_capacity_that_carries_half_the_heat": 2.4}, "heat_carriers_along_the_best_direction": {"median_speed_km_per_s": 1.8, "median_lifetime_ps": 2.1, "percent_of_heat_capacity_that_carries_half_the_heat": 1.6}, "heat_carriers_along_the_worst_direction": {"median_speed_km_per_s": 1.6, "median_lifetime_ps": 3.0, "percent_of_heat_capacity_that_carries_half_the_heat": 0.41}, "frequency_below_which_heat_is_carried_cm-1": {"50%": 78, "90%": 489}, "percent_of_heat_by_frequency_cm-1": {"0 to 100": 60, "100 to 200": 18, "200 to 300": 4, "300 to 400": 3, "400 to 500": 6, "500 to 600": 3, "600 to 700": 3, "over 700": 3}, "percent_of_heat_by_branch": {"1": 16, "2": 20, "3": 18, "4": 3, "5": 3, "6": 3, "7 to 54": 37}, "modes_that_carry_the_most_heat": [{"branch": 3, "at": "q = (0, 1/11, 0)", "equivalent_wavevectors": 2, "frequency_cm-1": 41, "speed_km_per_s": 5.5, "lifetime_ps": 11, "percent_of_heat": 2.9}, {"branch": 2, "at": "q = (0, 1/11, 1/7)", "equivalent_wavevectors": 4, "frequency_cm-1": 30, "speed_km_per_s": 3.0, "lifetime_ps": 19, "percent_of_heat": 2.5}, {"branch": 3, "at": "q = (0, 0, 1/7)", "equivalent_wavevectors": 2, "frequency_cm-1": 35, "speed_km_per_s": 5.3, "lifetime_ps": 12, "percent_of_heat": 2.3}, {"branch": 3, "at": "q = (0, 1/11, 1/7)", "equivalent_wavevectors": 4, "frequency_cm-1": 55, "speed_km_per_s": 5.3, "lifetime_ps": 5.2, "percent_of_heat": 2.1}, {"branch": 2, "at": "q = (0, 1/11, 0)", "equivalent_wavevectors": 2, "frequency_cm-1": 25, "speed_km_per_s": 3.4, "lifetime_ps": 20, "percent_of_heat": 2.0}, {"branch": 3, "at": "q = (1/3, 0, 0)", "equivalent_wavevectors": 2, "frequency_cm-1": 43, "speed_km_per_s": 4.8, "lifetime_ps": 7.2, "percent_of_heat": 1.7}, {"branch": 2, "at": "q = (0, 0, 1/7)", "equivalent_wavevectors": 2, "frequency_cm-1": 21, "speed_km_per_s": 3.3, "lifetime_ps": 22, "percent_of_heat": 1.6}, {"branch": 1, "at": "q = (1/3, 1/11, 0)", "equivalent_wavevectors": 4, "frequency_cm-1": 28, "speed_km_per_s": 2.4, "lifetime_ps": 15, "percent_of_heat": 1.4}], "heat_capacity_weighted_anharmonic_linewidth_percent_of_frequency": 3.8, "cubic_forces_at_classical_thermal_displacements_percent_of_harmonic": 18, "four_phonon_percent_of_heat_carrying_phonons_scattering": 16, "tunnelling_percent_of_conductivity": 21}, "structure": {"cell": {"a": 13.266, "b": 4.13, "c": 7.959, "beta": 108.04}, "sites": [["Ho", "8f", 0.1718, 0.0098, 0.0847], ["S", "4e", 0, 0.4449, 0.25], ["O", "8f", 0.0003, 0.2313, 0.4007], ["O", "8f", 0.0957, 0.3537, 0.7989], ["O", "8f", 0.245, 0.4801, 0.6229]], "relaxed_in": "r²SCAN", "starting_structure": "a calculated one from the Open Quantum Materials Database"}, "ground_state": {"method": "r²SCAN", "program": "our DFT code", "energy_above_hull_meV_per_atom": 0, "magnetic_order_without_4f_moments": "none"}, "notes_on_the_results": {"notes": ["The direction of the lowest principal value lies along the normal to b and c.", "The conductivity would be 20% higher without four-phonon scattering, and unchanged in the relaxation-time approximation.", "Our own correction for the longest sound waves, which phono3py's mesh samples poorly, gives 9% of the conductivity.", "The grains' walls are taken to scatter every phonon. The conductivity in grains includes 0.47 W/(m K) of tunnelling, which was calculated again with the walls' scattering added to the modes' widths. The values by axis within one grain include tunnelling.", "Tunnelling isn't calculated again for the mean values without four-phonon scattering and with one isotope of each element, but is held at 0.47 W/(m K).", "By the fitted force constants, the lowest optical mode at Γ is 79 cm⁻¹, with 78% of its kinetic energy on Ho and 17% on O; and the lowest mode of the waves that double the cell, at the zone-boundary point q = (1, 0, 0), is 48 cm⁻¹, moving the atoms mostly along b, with 92% of its kinetic energy on Ho. A mode can be low because its atoms are heavy, so these shares needn't show which atom is held most loosely.", "A separate calculation of its harmonic spectrum, by frozen waves, found no imaginary mode at its own wavevectors."]}, "run_times": {"this_property": ["Drawing of randomly displaced supercells: 2 s on 4 vCPUs (Intel Xeon).", "Our DFT code, r²SCAN single point, 32 runs: from 16 s (54 atoms, 6 k-points) to 33 s (54 atoms, 2×2×2 k-mesh) on 4 vCPUs (AMD EPYC), summing to 13 min.", "Our DFT code, r²SCAN single point, 50 runs: from 10 s (90 atoms, 4 k-points) to 23 s (90 atoms, 2×2×2 k-mesh) on 16 vCPUs, summing to 12 min.", "Our DFT code, r²SCAN DFPT permittivity and Born charges with their ground state (18 atoms, 60 k-points): 84 s on 16 vCPUs (AMD EPYC).", "phono3py and FourPhonon, phonon Boltzmann transport with three-phonon scattering and randomly sampled four-phonon processes, after a fit of force constants to given forces (18 atoms, 462 three-phonon q-points): 8.3 min on 16 vCPUs (Intel Xeon).", "Together these used 6.8 vCPU-hours."]}}